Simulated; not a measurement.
{"formula": "Ca2LaSnN", "space_group": "P4/mmm", "property": "Mössbauer parameters", "of": {"nucleus": "119Sn"}, "method": {"name": "r²SCAN", "program": "dft", "known_error": "In our tests its isomer shifts missed 27 measured ones by 0.12 mm/s on average, and its splittings were typically a quarter off, and too large for tin(II)."}, "notes": ["The parameters are for atoms at rest. Velocities are for the γ ray of 23.87 keV. The splitting has the sign of eQVzz, for the excited level's tabulated quadrupole moment Q of −132 mb (Stone, IAEA, INDC(NDS)-0833, 2021).", "The isomer shift is against CaSnO₃ or SnO₂, from the density at the nucleus by a straight line that is fitted to the measured shifts of 27 sites. How well it ranks similar crystals hasn't been tested.", "Spin–orbit coupling is left out, which can move the gradients at and beside Sn. In our tests it moved some heavy elements' by next to nothing, and Bi's in Bi₂Se₃ by over half."], "caution": "The crystal's structure or ground state is in some doubt; see the notes after the results.", "structure": {"cell": {"a": 4.922, "c": 5.059}, "sites": [["Ca", "2e", 0, 0.5, 0.5], ["La", "1a", 0, 0, 0], ["Sn", "1c", 0.5, 0.5, 0], ["N", "1b", 0, 0, 0.5]], "relaxed_in": "r²SCAN", "starting_structure": "a calculated one from the Open Quantum Materials Database"}, "values": {"sites": {"Sn": {"isomer_shift_mm_per_s": 1.74, "quadrupole_splitting_mm_per_s": -0.1, "Vzz_1e21_V_per_m2": 1.16, "asymmetry": 0, "Vzz_axis": "along c"}}}, "ground_state": {"method": "r²SCAN", "program": "dft", "energy_above_hull_meV_per_atom": 0, "magnetic_order": "none"}, "notes_on_the_results": {"notes": ["By Löwdin's projections, Sn's valence shell holds 1.40 s and 3.45 p electrons, of which the p orbital along the axis of Vzz holds 1.20 electrons, and the two across it 1.12 each on average. These counts move charge from anions to cations, so they compare only between sites with like neighbours, and to about 0.03 electron. In our tests an imbalance of under 0.2 electron followed the gradient poorly. In a few test crystals an s electron was worth about +3.6 mm/s of shift, and a p electron −0.4.", "The remaining notes are on the crystal's structure and ground state.", "The ground state's bands, in r²SCAN, touch or overlap only slightly, and that functional can close a real gap."]}, "run_times": {"this_property": ["r²SCAN single point with electric field gradients, 2 runs (5 atoms): 10 s (1,458 k-points) and 17 s (3,168 k-points) on 4 vCPUs (AMD EPYC).", "r²SCAN single point (5 atoms, 686 k-points): 11 s on 4 vCPUs (AMD EPYC).", "Together these used 2.5 vCPU-minutes."]}}